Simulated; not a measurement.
{"material": "amorphous Dy₀.₉Al₀.₁O₁.₀₉N₀.₂₇ on Si", "family": "amorphous insulators on silicon, germanium and other cubic channels", "design": {"channel": "Si", "host": "Dy", "guest": "Al", "share": 0.1, "nitrogen": 0.2}, "what": "one cell of amorphous Dy₀.₉Al₀.₁O₁.₀₉N₀.₂₇", "formula": "Al4Dy37N11O45", "method": "Quenched from the melt with the learned potential PET-MAD, which also gave the vibrations, and relaxed with its cell in r²SCAN (our DFT code). The gap with vibrations is from one snapshot, so its difference from the gap at rest is noisy. A gap is at Γ. It passes over one filled level for every 20 anions, and up to as many empty ones that are spread over fewer than ten atoms. The optical permittivity is from r²SCAN in VASP.", "check_against_measurements": {"summary": "This method failed its check, against internal photoemission from one group on 12 channels and photoemission from seven groups on silicon. Between channels, a change in the insulator's conduction edge over the channel's valence edge was 0.68 eV off (root mean square), where 0.5 was allowed and predicting no change gives 0.70. A change of insulator was 0.69 eV off for electrons, against 0.64, and 0.87 for holes, against 0.92. Without silica, both were about twice as far off as predicting no change. Against internal photoemission, the conduction edges of insulators other than silica lay 0.5 eV too low on silicon, on average, and 0.5 eV too high on germanium. Barriers for holes were 0.7 eV too high on average, and Al₂O₃'s and HfO₂'s on silicon 0.9 to 2.3 eV too high. Nine of the alloy channels weren't compared, SiGe among them. The channel's gap, which the barrier for electrons subtracts, is unchecked, as are the density, the permittivity and the bonds.", "properties": {}}, "known_limit": "Where our DFT code holds a lanthanide's 4f shell in the core, it uses pslibrary's PAW files with an added f projector. That projector was set by agreement with VASP, so a repeat in VASP isn't wholly independent.", "caveats": ["The learned potential treated Dy as Y. DFT has Dy with its 4f shell in the core, so the edges leave out any 4f levels.", "By our own rule, a cell is partly crystallised if its cations' strongest Bragg peak is over half a perfect crystal's. Glassy ones have 0.15 to 0.4 of it, and some lie between.", "The hybrid's gaps of these glasses can miss those of real films by about 2 eV either way. Silica's is 9.9 eV against a measured 8.9 (Afanas'ev and Stesmans, 2000)."], "quench_ps": 13.8, "partly_crystallised": false, "density_g_cm3": 7.873, "optical_permittivity_zz": 4.26, "gap_ev": {"r2scan": 2.901, "hse06": 3.659, "dielectric_dependent_pbe0": 4.263, "dielectric_dependent_pbe0_with_vibrations": 3.999}, "cations": {"Al": {"anions_around": 4.0, "median_bond_angstrom": 1.812}, "Dy": {"anions_around": 5.811, "median_bond_angstrom": 2.293}}, "largest_force_left_ev_angstrom": 0.043, "structure_from_learned_potential": {"lattice_angstrom": [[11.407, 0.0, 0.0], [0.0, 11.407, 0.0], [0.0, 0.0, 11.407]], "sites_fractional": [["O", 0.8102, 0.046, 0.8183], ["Dy", 0.6991, 0.2507, 0.5201], ["Al", 0.0635, 0.3286, 0.5137], ["Al", 0.1256, 0.2624, 0.2754], ["O", 0.1939, 0.2972, 0.9836], ["O", 0.8669, 0.0296, 0.4987], ["O", 0.6257, 0.0687, 0.5471], ["Dy", 0.9102, 0.4091, 0.7185], ["O", 0.8944, 0.507, 0.0923], ["Dy", 0.9773, 0.6136, 0.4526], ["N", 0.5128, 0.3058, 0.5628], ["Dy", 0.1336, 0.0681, 0.0442], ["Dy", 0.4194, 0.7613, 0.7252], ["O", 0.2065, 0.9025, 0.1143], ["O", 0.4106, 0.4165, 0.0491], ["O", 0.9585, 0.0382, 0.1156], ["O", 0.1262, 0.5647, 0.0526], ["Dy", 0.3357, 0.9759, 0.2222], ["N", 0.0674, 0.2051, 0.4105], ["O", 0.2596, 0.1236, 0.6756], ["O", 0.339, 0.6507, 0.0744], ["Al", 0.9523, 0.8964, 0.5097], ["O", 0.7905, 0.2506, 0.6824], ["Dy", 0.9689, 0.7297, 0.7543], ["O", 0.8718, 0.3282, 0.9069], ["Dy", 0.7507, 0.4658, 0.9655], ["Dy", 0.4977, 0.6776, 0.4424], ["N", 0.5481, 0.0966, 0.7898], ["O", 0.0893, 0.6745, 0.6015], ["Dy", 0.1779, 0.9519, 0.7556], ["O", 0.4886, 0.2791, 0.2501], ["O", 0.0042, 0.3064, 0.1889], ["Dy", 0.9614, 0.6737, 0.1449], ["N", 0.1061, 0.6589, 0.3142], ["Dy", 0.6921, 0.9067, 0.1494], ["Dy", 0.7118, 0.6622, 0.6368], ["Dy", 0.2228, 0.7708, 0.9747], ["O", 0.7077, 0.3645, 0.1441], ["N", 0.8156, 0.7969, 0.0468], ["Dy", 0.2182, 0.5377, 0.6587], ["O", 0.2402, 0.3673, 0.2644], ["O", 0.3484, 0.0897, 0.0493], ["Dy", 0.6987, 0.1962, 0.8727], ["Dy", 0.6546, 0.1913, 0.2044], ["Dy", 0.6637, 0.9518, 0.7209], ["Dy", 0.6947, 0.7177, 0.9088], ["Dy", 0.452, 0.1247, 0.6197], ["O", 0.0771, 0.9262, 0.4178], ["N", 0.636, 0.7815, 0.3062], ["Dy", 0.6946, 0.9223, 0.4429], ["O", 0.652, 0.0876, 0.0423], ["O", 0.6117, 0.6053, 0.0575], ["O", 0.3329, 0.4045, 0.7715], ["O", 0.0118, 0.9254, 0.6514], ["O", 0.6158, 0.3671, 0.8729], ["Dy", 0.3749, 0.3235, 0.4215], ["Dy", 0.2846, 0.4998, 0.9373], ["Dy", 0.8592, 0.4098, 0.2694], ["N", 0.0603, 0.8339, 0.8882], ["O", 0.4942, 0.9048, 0.1202], ["O", 0.2769, 0.8995, 0.5926], ["O", 0.8534, 0.6074, 0.2946], ["O", 0.5534, 0.6151, 0.743], ["Dy", 0.9262, 0.0963, 0.3109], ["Dy", 0.3346, 0.2617, 0.1177], ["Dy", 0.4743, 0.9971, 0.9411], ["Dy", 0.9293, 0.1068, 0.6863], ["O", 0.1976, 0.1392, 0.2124], ["N", 0.9403, 0.4317, 0.5057], ["O", 0.0928, 0.4475, 0.8055], ["O", 0.7957, 0.8131, 0.7665], ["N", 0.8419, 0.7756, 0.4874], ["O", 0.3518, 0.13, 0.4283], ["O", 0.7379, 0.027, 0.2838], ["O", 0.3262, 0.8897, 0.8604], ["O", 0.0422, 0.2568, 0.6551], ["Dy", 0.5418, 0.4599, 0.1698], ["Dy", 0.2151, 0.775, 0.4544], ["Al", 0.7429, 0.6796, 0.3744], ["Dy", 0.189, 0.0723, 0.4977], ["N", 0.6628, 0.5764, 0.4707], ["O", 0.4324, 0.561, 0.2942], ["O", 0.2829, 0.6498, 0.8149], ["O", 0.5651, 0.8447, 0.8519], ["N", 0.8211, 0.5734, 0.7977], ["O", 0.3612, 0.8061, 0.3244], ["Dy", 0.2386, 0.5616, 0.2219], ["Dy", 0.186, 0.263, 0.7848], ["O", 0.346, 0.6528, 0.5621], ["Dy", 0.0248, 0.396, 0.0064], ["Dy", 0.4831, 0.7243, 0.17], ["Dy", 0.5162, 0.425, 0.7264], ["Dy", 0.9072, 0.939, 0.95], ["O", 0.5796, 0.8163, 0.5868], ["O", 0.0795, 0.0977, 0.8503], ["O", 0.7857, 0.2449, 0.3418], ["O", 0.2129, 0.3865, 0.5299]]}, "structure_after_r2scan": {"lattice_angstrom": [[11.478, -0.17, -0.06], [-0.17, 11.599, 0.114], [-0.06, 0.114, 11.085]], "sites_fractional": [["O", 0.8136, 0.0465, 0.8154], ["Dy", 0.6897, 0.243, 0.5205], ["Al", 0.0661, 0.3283, 0.5148], ["Al", 0.1233, 0.2595, 0.2779], ["O", 0.187, 0.2828, 0.9854], ["O", 0.872, 0.0236, 0.4905], ["O", 0.6244, 0.0642, 0.5415], ["Dy", 0.9105, 0.4087, 0.7149], ["O", 0.8973, 0.5013, 0.0918], ["Dy", 0.976, 0.6165, 0.4506], ["N", 0.5077, 0.2963, 0.5682], ["Dy", 0.134, 0.074, 0.0454], ["Dy", 0.42, 0.7628, 0.7283], ["O", 0.212, 0.9129, 0.1114], ["O", 0.4084, 0.4243, 0.0544], ["O", 0.9584, 0.0403, 0.1126], ["O", 0.1275, 0.5524, 0.0565], ["Dy", 0.3436, 0.9803, 0.2259], ["N", 0.0672, 0.2013, 0.4192], ["O", 0.2556, 0.1251, 0.667], ["O", 0.3343, 0.6539, 0.0752], ["Al", 0.955, 0.8944, 0.5039], ["O", 0.7943, 0.2477, 0.6778], ["Dy", 0.9664, 0.7307, 0.749], ["O", 0.8678, 0.3308, 0.9052], ["Dy", 0.75, 0.4632, 0.9624], ["Dy", 0.497, 0.682, 0.4439], ["N", 0.5519, 0.0903, 0.7862], ["O", 0.0904, 0.6757, 0.6011], ["Dy", 0.18, 0.9529, 0.7531], ["O", 0.4868, 0.2852, 0.2568], ["O", 0.9962, 0.296, 0.1946], ["Dy", 0.9617, 0.6697, 0.1402], ["N", 0.1045, 0.6582, 0.3091], ["Dy", 0.6931, 0.9128, 0.1451], ["Dy", 0.7083, 0.6634, 0.6409], ["Dy", 0.2232, 0.7769, 0.9794], ["O", 0.7031, 0.3677, 0.1461], ["N", 0.817, 0.7978, 0.0513], ["Dy", 0.2161, 0.5405, 0.6587], ["O", 0.2362, 0.3659, 0.2658], ["O", 0.3619, 0.0973, 0.0577], ["Dy", 0.7026, 0.1947, 0.867], ["Dy", 0.6458, 0.1955, 0.2027], ["Dy", 0.6651, 0.9495, 0.7245], ["Dy", 0.6968, 0.7171, 0.9152], ["Dy", 0.4492, 0.1122, 0.6174], ["O", 0.0829, 0.9161, 0.4151], ["N", 0.6379, 0.7844, 0.3047], ["Dy", 0.6985, 0.9201, 0.443], ["O", 0.6521, 0.092, 0.0399], ["O", 0.6096, 0.607, 0.0608], ["O", 0.332, 0.4109, 0.7747], ["O", 0.0142, 0.9253, 0.6495], ["O", 0.6169, 0.3612, 0.8676], ["Dy", 0.3711, 0.3139, 0.4258], ["Dy", 0.2817, 0.5074, 0.94], ["Dy", 0.8611, 0.4106, 0.275], ["N", 0.0587, 0.8254, 0.891], ["O", 0.4963, 0.9091, 0.1257], ["O", 0.2833, 0.9025, 0.5923], ["O", 0.8483, 0.6081, 0.2912], ["O", 0.5488, 0.6158, 0.7459], ["Dy", 0.9166, 0.1088, 0.3023], ["Dy", 0.3336, 0.2657, 0.1207], ["Dy", 0.4754, 0.9995, 0.944], ["Dy", 0.9345, 0.1066, 0.6792], ["O", 0.1962, 0.1405, 0.2185], ["N", 0.9489, 0.4314, 0.4938], ["O", 0.0945, 0.4466, 0.809], ["O", 0.7977, 0.8146, 0.7697], ["N", 0.844, 0.7739, 0.4873], ["O", 0.3557, 0.1212, 0.4173], ["O", 0.7336, 0.0325, 0.2813], ["O", 0.3286, 0.8912, 0.8609], ["O", 0.0366, 0.2659, 0.663], ["Dy", 0.5428, 0.4649, 0.1796], ["Dy", 0.2168, 0.7754, 0.453], ["Al", 0.7427, 0.6815, 0.3723], ["Dy", 0.19, 0.0647, 0.4851], ["N", 0.6584, 0.5802, 0.4717], ["O", 0.431, 0.5675, 0.2956], ["O", 0.2809, 0.6544, 0.8152], ["O", 0.5686, 0.8447, 0.8641], ["N", 0.8232, 0.5727, 0.7938], ["O", 0.364, 0.8063, 0.3238], ["Dy", 0.2386, 0.5587, 0.2261], ["Dy", 0.1891, 0.2661, 0.7796], ["O", 0.344, 0.6578, 0.5634], ["Dy", 0.0244, 0.3902, 0.0072], ["Dy", 0.4829, 0.7273, 0.1677], ["Dy", 0.5124, 0.4256, 0.7254], ["Dy", 0.9122, 0.9342, 0.9455], ["O", 0.5811, 0.8163, 0.5893], ["O", 0.0804, 0.0918, 0.844], ["O", 0.7805, 0.2455, 0.342], ["O", 0.2153, 0.3836, 0.538]]}, "run_times": ["r²SCAN and HSE06 on the channel's crystal in our DFT code (8 atoms): 26 s on 16 vCPUs (Intel Xeon).", "melt, quench and vibrations of the glass with PET-MAD, 6 runs (97 atoms): 771 to 2,212 s each on 4 vCPUs (AMD EPYC, Intel Xeon).", "r²SCAN relaxation of the glass in our DFT code, 6 runs (97 atoms): 201 to 434 s each on 16 vCPUs (Intel Xeon).", "levels of the glass in our DFT code, once with HSE06 and twice with dielectric-dependent PBE0, 6 runs (97 atoms): 341 to 575 s each on 16 vCPUs (AMD EPYC, Intel Xeon).", "melt and quench of the insulator on the channel with PET-MAD, 10 runs (216 atoms): 539 to 1,076 s each on 16 vCPUs (AMD EPYC, Intel Xeon).", "r²SCAN relaxation of the stack in our DFT code, 10 runs (216 atoms): 137 to 373 s each on 16 vCPUs (AMD EPYC, Intel Xeon)."]}